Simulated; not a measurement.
{"formula": "AlSb", "space_group": "F-43m", "property": "a dopant's or impurity's charge states, levels and formation energy", "of": {"defect": "S on Sb's site"}, "series": ["Guests on Sb's site in AlSb (F-43m)", "S on Sb's site in different crystals"], "results": {"r²SCAN+rVV10": {"method": {"name": "r²SCAN+rVV10 supercell at one k-point, searched from several starting structures in PBEsol, with more supplied afterwards, corrected for its size, and set against HSE06's band edges, with the energies of the states that are stable or nearly so from a larger supercell of 128 atoms at four k-points", "program": "VASP 6.6.1 for the supercells and the alignment of the band edges, and our DFT code for the host's permittivities, gap in HSE06 and competing phases, with our own scripts for the search, the relaxations and the size correction", "known_error": "As it's run here, 16 levels of single donors were 0.12 eV from measured ones on average, or 39% of their mean depth. It gave no value for 4 more, which may be the harder ones. The tests of the method as it's run here weren't blind: the calculation, and our rules for which values count, were refined after results on those cases had been seen, though nothing was fitted to them. With earlier builds and no larger supercell, a blind test missed our pass mark on 20 donors, whose depths were 0.15 eV from measured ones on average (75% of the mean depth). Formation energies were checked only for 8 interstitial 3d metals in Si, and were 0.43 eV (16%) from measured ones on average, and mostly too low.", "formation_energies": "They are VASP's, all lowered by 0.01 eV, which is our DFT code's difference from it on single points at a charge of +1, each with its own elements. That is because VASP's PAW files here are lighter."}, "values": {"host_band_gap_in_HSE06_eV": 1.76, "stable_charges": [1, -1], "further_charges_may_be_stable": true, "transition_levels": [{"charges": "+1/-1", "above_valence_band_eV": 1.44, "below_conduction_band_eV": 0.31}], "formation_energy_with_fermi_level_at_valence_band_top_eV": {"+1": 0.32, "0": 1.82, "-1": 3.21}, "formation_energy_with_fermi_level_in_mid_gap_eV": 1.2, "growth_for_these_energies": {"favours_the_defect": "most", "chemical_potentials_from_elements_at_0_K_eV": {"S": -2.1, "Sb": -0.48}, "in_equilibrium_with": ["elemental Al", "solid Al₂S₃ from the Materials Project"]}, "capture_of_a_carrier": {"check_of_the_relaxation_energy": {"method": "r²SCAN+rVV10 in VASP, on its own structures, corrected for each cell's size", "in_the_first_supercell_at_one_k_point_eV": 0.88, "in_128_atoms_with_four_k_points_eV": 1.01, "doubt": "With the atoms held in the first supercell, that method's carrier may be mixed with its band, so that value isn't settled."}, "charge_before": -1, "captures": "hole", "zero_phonon_line_eV": 1.38, "relaxation_energy_eV": null, "mean_phonon_energy_meV": null, "huang_rhys_factor": null, "classical_barrier_to_nonradiative_capture_eV": null, "emission_peak_if_radiative_eV": null, "emission_width_at_300_K_eV": null}}, "bader_charges": {"method": "Bader's partition of r²SCAN+rVV10's density in our DFT code, on VASP's structures and spins, in units of e. They are usually much smaller than formal charges.", "doubt": "For this defect, or for many in silicon, our DFT code warned of the partition, or left some electrons in basins without a nucleus. So all these charges may be far off.", "by_the_cell's_charge": {"+1": {"guest": -1.63, "atom_that_it_replaces": -1.84, "nearest_neighbours": [{"element": "Al", "count": 4, "mean_charge": 1.86, "in_the_perfect_crystal": 1.84}]}, "−1": {"guest": -1.66, "atom_that_it_replaces": -1.84, "nearest_neighbours": [{"element": "Al", "count": 3, "mean_charge": 1.63, "in_the_perfect_crystal": 1.84}]}}}, "second_code": {"method": "Our DFT code repeated the stable states in r²SCAN+rVV10 as single points on VASP's structures and spins, with its own PAW files and its own energies of the elements. It then searched each for a lower electronic state, with the spin free and the atoms held. The structures, the band edges, any change in a larger supercell and any hydrogen-like estimate are taken from the first calculation, so those aren't checked.", "levels_above_valence_band": {"(+1/−1)": {"VASP_eV": 1.44, "dft_eV": 1.47, "difference_as_percent_of_the_gap": 1.5}}, "formation_energy_from_the_elements_in_mid_gap": {"VASP_eV": -0.41, "dft_eV": -0.42, "difference_as_percent": -3.4}, "search_by_charge": {"+1": "It found no state more than 0.05 eV lower.", "−1": "It found no state more than 0.05 eV lower."}}, "g0w0": {"method": "Our DFT code ran G₀W₀ from r²SCAN, without spin–orbit coupling, on the host's own cell, with a k-mesh of 4×4×4, and on the defect's closed shells, with the supercell's 54 sites and one k-point. A closed shell's quasiparticle gives the level with the atoms held, and our own code corrects that for the cell's size, taking its charge as a point. VASP's energy of the relaxation that follows is added where an electron leaves, and subtracted where one arrives. A level that takes several electrons at once is the mean of its steps. These levels weren't converged in the cell's size or checked against measurements, and a d or f level can depend strongly on the functional from which G₀W₀ starts.", "host's_gap_eV": 1.95, "levels": {"(+1/−1)": {"r²SCAN+rVV10's_level_as_percent_of_HSE06's_gap": 82, "G₀W₀'s_level_above_its_valence_band_eV": 1.46, "as_percent_of_its_gap": 75, "steps": [{"from_charge": 1, "to_charge": 0, "G₀W₀'s_level_with_the_atoms_held_eV": 1.59, "r²SCAN+rVV10's_relaxation_energy_eV": 0.09, "change_in_a_larger_supercell_eV": 0.12}, {"from_charge": -1, "to_charge": 0, "G₀W₀'s_level_with_the_atoms_held_eV": 0.42, "r²SCAN+rVV10's_relaxation_energy_eV": 0.89, "doubt": "With the atoms held in the first supercell, the carrier may be mixed with its band, so this relaxation energy isn't settled, and the level is less sure."}]}}}}, "HSE06": {"method": {"name": "HSE06 supercell at one k-point, with the atoms relaxed from where r²SCAN+rVV10 left them after a search in PBEsol, and from the structures that were supplied afterwards, and corrected for its size, with r²SCAN+rVV10's changes of energy in a larger supercell of 128 atoms at four k-points", "program": "Our DFT code, after the semilocal runs in VASP 6.6.1, with our own scripts for the search, the relaxations and the size correction", "known_error": "As it's run here, 19 levels of single donors were 0.10 eV from measured ones on average, or 32% of their mean depth. It gave no value for 1 more, which may be the harder ones. The tests of the method as it's run here weren't blind: the calculation, and our rules for which values count, were refined after results on those cases had been seen, though nothing was fitted to them. With an earlier build of VASP, no larger supercell and the atoms held, a blind test missed our pass mark on 20 donors, whose depths were 0.13 eV from measured ones on average (59% of the mean depth)."}, "values": {"host_band_gap_eV": 1.76, "stable_charges": [1, -1], "further_charges_may_be_stable": true, "transition_levels": [{"charges": "+1/-1", "above_valence_band_eV": 1.42, "below_conduction_band_eV": 0.33}]}}, "DD-RSH-CAM": {"method": {"name": "DD-RSH-CAM supercell at one k-point, with the atoms relaxed from where r²SCAN+rVV10 left them after a search in PBEsol, and from the structures that were supplied afterwards, and corrected for its size, with r²SCAN+rVV10's changes of energy in a larger supercell of 128 atoms at four k-points", "program": "Our DFT code, after the semilocal runs in VASP 6.6.1, with our own scripts for the search, the relaxations and the size correction", "known_error": "As it's run here, 20 levels of single donors were 0.15 eV from measured ones on average, or 50% of their mean depth, and mostly too deep. The tests of the method as it's run here weren't blind: the calculation, and our rules for which values count, were refined after results on those cases had been seen, though nothing was fitted to them. With an earlier build of VASP, no larger supercell and the atoms held, a blind test missed our pass mark on 17 donors, whose depths were 0.19 eV from measured ones on average (79% of the mean depth)."}, "values": {"host_band_gap_eV": 1.79, "stable_charges": [1, -1], "further_charges_may_be_stable": true, "transition_levels": [{"charges": "+1/-1", "above_valence_band_eV": 1.43, "below_conduction_band_eV": 0.36}]}}}, "agreement": "The functionals r²SCAN+rVV10, HSE06 and DD-RSH-CAM agree that this defect can turn positive (a donor level) or negative (an acceptor level), and that it is stable at a charge of +1 and −1. A level counts here however deep it is, and needn't dope the crystal. Further charges may be stable in each. The one level that can be compared is (+1/−1): r²SCAN+rVV10, HSE06 and DD-RSH-CAM put it 82%, 81% and 80% of the way up their gaps, and differ by 2% of the gap. These results aren't independent: they share the structures that were supplied, the hybrids otherwise start from r²SCAN+rVV10's structures and spins, or from each other's, and try no other charge, and r²SCAN+rVV10 takes HSE06's band edges.", "formation_energy_from_the_elements_in_mid_gap": {"about": "The guest comes from its element at 0 K, and any atom that it replaces returns to its own, so no compound limits their chemical potentials. The Fermi level is in the middle of HSE06's gap, and each method has its own lowest charge there. The elements have r²SCAN's structures and magnetic orders in each method, but for weak moments and moves worth under 0.05 eV, and any change that r²SCAN found in a larger supercell is added in each. Unless it's noted otherwise, the r²SCAN and rev-vdW-DF2 values are VASP's, shifted by our DFT code's difference from it on single points in r²SCAN. The HSE06 value comes from the same code and supercells as its levels, with no dispersion forces. The rev-vdW-DF2 value comes from single points in VASP on r²SCAN's structures and spins, at each charge within 0.5 eV of the lowest in r²SCAN. HSE06's and rev-vdW-DF2's formation energies haven't been checked against measurements.", "r²SCAN+rVV10": {"program": "VASP, shifted towards our DFT code", "charge": 1, "energy_eV": -0.42}, "HSE06": {"program": "our DFT code", "charge": 1, "energy_eV": -0.24, "by_charge_with_fermi_level_at_valence_band_top_eV": {"+1": -1.12, "−1": 1.72}}, "rev-vdW-DF2": {"program": "VASP, shifted towards our DFT code", "charge": 1, "energy_eV": -0.61}, "agreement": {"on_the_sign": "they agree", "spread_eV": 0.37, "spread_as_percent_of_the_mean_size": 87}}, "explaining_quantities": {"about": "These are for the first supercell, and the charges that came out stable, except those whose energy is only an estimate. Each functional relaxes from the last one's structure, and stops once it's predicted to gain under 8 meV more (16 in r²SCAN, after its first step), so distances may be a few hundredths of an Å off its own minimum, or still the last one's. One k-point can split bonds that should be equal, by as much as 6% for a soft centre in a narrow gap, and so a splitting of that size doesn't show a real distortion. A guest's move off its site may be false too. Orbitals are Kohn–Sham ones at the supercell's one k-point, which misses the band edges, and count from that functional's own valence-band top with no correction for the cell's charge, so they aren't transition levels. The nearest atoms needn't all be bonded.", "host_band_edges_on_r²SCAN+rVV10's_structure_with_the_mean_potentials_aligned": {"r²SCAN+rVV10": {"valence_band_top_eV": 0.0, "conduction_band_bottom_eV": 1.42}, "HSE06": {"valence_band_top_eV": -0.26, "conduction_band_bottom_eV": 1.49}}, "host_static_permittivity_in_r²SCAN_principal_values": [11.5, 11.5, 11.5], "r²SCAN+rVV10": {"moments_and_shares": "within VASP's atomic spheres", "nearest_atoms_of_the_replaced_atom_Å": {"Al": [2.67, 2.67, 2.67, 2.67]}, "by_charge": {"+1": {"no_atom_moved_in_this_functional": true, "nearest_atoms_Å": {"Al": [2.52, 2.54, 2.55, 2.57]}, "guest_off_its_site_Å": 0.01, "largest_move_of_a_host_atom_Å": 0.14, "the_cell's_moment_μB": 0, "highest_filled_orbital": {"eV": -0.15, "percent_on_the_guest": 1}, "lowest_empty_orbital": {"eV": 1.3, "percent_on_the_guest": 17}}, "-1": {"nearest_atoms_Å": {"Al": [2.33, 2.34, 2.37, 3.43]}, "guest_off_its_site_Å": 0.8, "largest_move_of_a_host_atom_Å": 1.42, "the_cell's_moment_μB": 0, "highest_filled_orbital": {"eV": 0.16, "percent_on_the_guest": 2}, "lowest_empty_orbital": {"eV": 1.67, "percent_on_the_guest": 8}}}}, "HSE06": {"moments_and_shares": "Hirshfeld's and Voronoi's, in our DFT code", "nearest_atoms_of_the_replaced_atom_Å": {"Al": [2.67, 2.67, 2.67, 2.67]}, "by_charge": {"+1": {"no_atom_moved_in_this_functional": true, "nearest_atoms_Å": {"Al": [2.52, 2.54, 2.55, 2.57]}, "guest_off_its_site_Å": 0.01, "largest_move_of_a_host_atom_Å": 0.14, "the_cell's_moment_μB": 0, "highest_filled_orbital": {"eV": -0.2, "percent_on_the_guest": 0}, "lowest_empty_orbital": {"eV": 1.65, "percent_on_the_guest": 10}}, "-1": {"nearest_atoms_Å": {"Al": [2.33, 2.34, 2.37, 3.43]}, "guest_off_its_site_Å": 0.79, "largest_move_of_a_host_atom_Å": 1.41, "the_cell's_moment_μB": 0, "highest_filled_orbital": {"eV": 0.14, "percent_on_the_guest": 2}, "lowest_empty_orbital": {"eV": 2.02, "percent_on_the_guest": 5}}}}, "DD-RSH-CAM": {"moments_and_shares": "Hirshfeld's and Voronoi's, in our DFT code", "nearest_atoms_of_the_replaced_atom_Å": {"Al": [2.67, 2.67, 2.67, 2.67]}, "by_charge": {"+1": {"no_atom_moved_in_this_functional": true, "nearest_atoms_Å": {"Al": [2.52, 2.54, 2.55, 2.57]}, "guest_off_its_site_Å": 0.01, "largest_move_of_a_host_atom_Å": 0.14, "the_cell's_moment_μB": 0, "highest_filled_orbital": {"eV": -0.2, "percent_on_the_guest": 0}, "lowest_empty_orbital": {"eV": 1.68, "percent_on_the_guest": 10}}, "-1": {"nearest_atoms_Å": {"Al": [2.33, 2.34, 2.37, 3.42]}, "guest_off_its_site_Å": 0.8, "largest_move_of_a_host_atom_Å": 1.41, "the_cell's_moment_μB": 0, "highest_filled_orbital": {"eV": 0.13, "percent_on_the_guest": 2}, "lowest_empty_orbital": {"eV": 2.05, "percent_on_the_guest": 5}}}}}, "structure": {"host": {"relaxed_in": "r²SCAN+rVV10", "relaxed_by": "our DFT code", "cell": {"a": 6.158}, "sites": [["Al", "4a", 0, 0, 0], ["Sb", "4c", 0.25, 0.25, 0.25]], "starting_structure": "a measured one from the Crystallography Open Database"}, "defect_in_r²SCAN+rVV10": {"supercell_vectors_Å": [[9.237, 0.0, -9.237], [0.0, 9.237, -9.237], [9.237, 9.237, 0.0]], "the_16_nearest_atoms_from_the_guest_by_charge_Å": {"+1": [["Al", -1.46, -1.45, -1.46], ["Al", 1.47, -1.46, 1.47], ["Al", 1.47, 1.48, -1.47], ["Al", -1.48, 1.49, 1.48], ["Sb", -3.04, -3.04, 0.02], ["Sb", 0.02, -3.04, -3.05], ["Sb", 3.05, -3.04, -0.01], ["Sb", -0.01, -3.04, 3.05], ["Sb", 3.05, 0.0, -3.05], ["Sb", -3.05, 0.03, -3.05], ["Sb", 3.06, 0.03, 3.06], ["Sb", -3.05, 0.0, 3.06], ["Sb", -0.01, 3.07, -3.06], ["Sb", 3.06, 3.07, 0.01], ["Sb", -3.06, 3.07, -0.01], ["Sb", 0.01, 3.07, 3.06]], "-1": [["Al", -1.03, 1.75, 1.15], ["Al", -1.0, -1.17, -1.76], ["Al", 2.35, -0.23, 0.17], ["Al", 2.54, 1.61, -1.65], ["Sb", -2.45, 0.25, 2.77], ["Sb", -2.43, -2.82, -0.29], ["Sb", 0.85, -2.71, 2.7], ["Sb", -2.53, 3.41, -0.33], ["Sb", -2.51, 0.3, -3.45], ["Sb", 0.58, 3.36, 2.64], ["Sb", 0.61, -2.65, -3.38], ["Al", -4.0, -1.25, 1.2], ["Sb", 3.6, 0.35, 2.57], ["Sb", 3.63, -2.6, -0.43], ["Al", -0.82, -1.35, 4.22], ["Al", -0.8, -4.24, 1.32]]}}}, "notes": {"on all the methods": ["Charges from +1 to −1 were calculated, in a supercell of 54 atoms whose images lie 13.1 Å apart. There, at one mean-value k-point, away from Γ, VASP relaxed 21 defect structures with PBEsol, and then, with r²SCAN+rVV10, the best at each charge that the defect held. A relaxation stops, often at its first step in the second functional, once it is predicted to gain under 4 meV more in the first or 8 meV in the second (16 after its first step), and that gain is counted. One that runs out of steps may have up to 50 meV left. The size correction (after Kumagai and Oba) uses a static permittivity of 11.5. Of the structures in PBEsol, 12 began from random distortions, at charges of +1, 0 and −1. Where PBEsol left other forms near the best there, the lowest few were relaxed in r²SCAN+rVV10 too. That stage found no clearly lower state that is counted. After all that, one more structure was supplied, since other runs of ours suggested a lower state or a further stable charge. At −1 there was one that we had relaxed from a structure of a separate search of ours for the same defect, in which learned potentials proposed the starting structures and r²SCAN relaxed them in a wider supercell. That one was relaxed in r²SCAN+rVV10 in the first supercell and, if it was sound there, in the larger one, which decides. That lowered r²SCAN+rVV10's own state by 0.48 eV at −1. No such find was supplied at other charges, whose changes in the larger supercell stay as they were.", "Only the nearest neighbours are listed, so longer bonds may be left out.", "Every value leaves out spin–orbit coupling, which in r²SCAN+rVV10 narrows the host's gap by 0.21 eV (14%).", "The host was relaxed with its symmetry kept. On a coarser k-mesh that both codes took, VASP's gap with the supercell's PAW files differs from our DFT code's in HSE06 by +0.052 eV (+3.0%), and in DD-RSH-CAM by +0.204 eV (+11.4%). The conduction-band bottom is set by our DFT code's gap, so depths below it from VASP's cells would change by as much against VASP's own.", "DD-RSH-CAM's share of exact exchange comes from the electronic permittivity in r²SCAN, and wasn't made self-consistent. Fitted to the screening in the random-phase approximation on r²SCAN's bands, its inverse range is 1.14 Å⁻¹.", "The search can still miss a lower structure. In 91 settled defects of a random sample, twelve further random starting structures at each charge that they held lowered the least energy at some Fermi level by over 0.1 eV in 11, in r²SCAN's first supercell. The median of those falls was 0.4 eV (17% of the gap), and the largest 1.9 eV. Counting unstable charges too, 27 of 424 states fell by over 0.1 eV. This record's values include no such further random structures.", "To scale any error here, 0.1 eV is 5.7% of this crystal's gap in HSE06. The tests and other runs of ours that the methods' notes cite mostly used earlier builds of the programs."], "on r²SCAN+rVV10": ["Aligned by the mean electrostatic potential, HSE06's valence-band top lies 0.26 eV below r²SCAN+rVV10's, and its conduction-band bottom 0.07 eV above r²SCAN+rVV10's, whose gap is 1.42 eV with the supercell's settings. Unless it is said below, a deep level stays put while those edges move, so its depth changes by that edge's shift.", "With r²SCAN+rVV10, VASP also relaxed the states that are stable or nearly so in a larger supercell, of 128 atoms whose images lie 17.4 Å apart, and corrected them likewise. That changed their energies by −0.07 eV at +1, +0.05 eV at 0 and +0.05 eV at −1. In that cell they and the perfect crystal were last relaxed with four k-points in place of one, which by itself changed their energies by up to 0.07 eV. One more state was run in that cell, but at a charge of −1 in a form that isn't r²SCAN+rVV10's stable one, a carrier that was held in the first cell didn't stay localised there by our test, which can be too strict, so its energy is less sure. The results include those changes, while the structures and the relaxation that follows a capture are the first cell's. Any other charge takes the change of the nearest one that was repeated. Counting from the valence-band top, the first cell alone gave (+1/0) at 1.38 eV; (0/−1) at 1.38 eV.", "The level (+1/−1) takes more than one electron at once, but there the charge 0 lies 0.06 eV higher, so near that a negative U isn't shown.", "At a charge of +1, it has 4 Al at 2.52 to 2.57 Å, where Sb had 4 Al at 2.67 Å. At a charge of −1, it has 3 Al at 2.33 to 2.37 Å, where Sb had 4 Al at 2.67 Å (of which 1 Al is now 3.43 Å away), and lies 0.8 Å off the site, and one Al atom has moved 1.4 Å off its site.", "At a charge of −1 the defect can capture a hole from the valence-band top, which frees 1.38 eV. The atoms then move, by 11.4 amu^½ Å in mass-weighted distance. Any error in HSE06's gap passes into these energies. So this capture's relaxation may include a step from one well to another, which one pair of parabolas doesn't describe, and no phonon energy, Huang–Rhys factor, barrier or width is given. This capture is at the level (0/−1), 1.38 eV above the valence-band top and 0.37 eV below the conduction-band bottom. That isn't among the levels above, since the state at a charge of 0 misses being stable by 0.06 eV where it comes nearest. In that state, with one unpaired electron and 63% of the atoms' spin on three Al and one S, it has 4 Al at 2.48 to 2.54 Å, where Sb had 4 Al at 2.67 Å. With the atoms held, the captured hole's level lies near its band as the supercell's own run has that, which needn't be at the edge from which these energies count. So it may be mixed with that band's states, which would weaken the forces, and the relaxation energy, the phonons' energy, the Huang–Rhys factor, the barrier and any emission aren't settled. In our tests of an earlier version of this method in GaN, emission peaks were 0.15 to 0.9 eV too low, or 4 to 26% of its gap.", "These further numbers aren't settled. At a charge of 0 the search for a trapped electron found one that is bound by 0.45 eV, but only 17% of it lies on its leading atom. The distortion that traps the electron costs 0.09 eV, so that its light would peak at 1.21 eV.", "The chemical potentials rest on energies at 0 K in r²SCAN+rVV10, by our DFT code, of the elements, the host and any competing phases, each relaxed within its symmetry and searched for lower magnetic states in small cells. Those phases were picked from lists of known and predicted crystals by earlier calculations and learned potentials' estimates, so one may have been missed. Unmeasured cells that seem to be only the host with a little of the guest weren't counted."], "on HSE06": ["Our DFT code then relaxed the perfect cell and four of the defect's structures in HSE06, on the same lattice but without dispersion forces. The perfect cell's atoms hardly moved. The valence-band top is the perfect cell's highest level, moved by HSE06's step from its k-point to the true top, and the gap of 1.8 eV is HSE06's by our DFT code.", "At each structure's end our DFT code searched for a lower electronic state, with the net spin free. The atoms were held in that search, so it can miss a state that is lower only once they have moved. For the states that count it found none more than 0.03 eV lower.", "Last, this hybrid relaxed the defect straight from each supplied structure. At −1 that gave the state that counts, whose gain on relaxing is from there.", "With r²SCAN+rVV10, VASP also relaxed the states that are stable or nearly so in a larger supercell, of 128 atoms whose images lie 17.4 Å apart, and corrected them likewise. That changed their energies by −0.07 eV at +1, +0.05 eV at 0 and +0.05 eV at −1. In that cell they and the perfect crystal were last relaxed with four k-points in place of one, which by itself changed their energies by up to 0.07 eV. One more state was run in that cell, but at a charge of −1 in a form that isn't r²SCAN+rVV10's stable one, a carrier that was held in the first cell didn't stay localised there by our test, which can be too strict, so its energy is less sure. HSE06 wasn't run in that cell, and its energies at those charges are given the same changes. Any other charge takes the change of the nearest one that was repeated.", "As the Fermi level rises through the gap, the defect's charge goes from +1 to −1. (+1/−1) lies 1.42 eV above the valence-band top and 0.33 eV below the conduction-band bottom. It takes more than one electron at once, but there the charge 0 lies 0.08 eV higher, so near that a negative U isn't shown.", "Counting from the valence-band top, the study from r²SCAN+rVV10's energies, in the same gap, has (+1/−1) at 1.44 eV.", "At a charge of +1, it has 4 Al at 2.52 to 2.57 Å, where Sb had 4 Al at 2.67 Å. At a charge of −1, it has 3 Al at 2.33 to 2.37 Å, where Sb had 4 Al at 2.67 Å (of which 1 Al is now 3.43 Å away), and lies 0.8 Å off the site, and one Al atom has moved 1.4 Å off its site.", "The defect's own relaxation in HSE06 gained 0.00 eV at +1, 0.00 eV at 0 and 0.01 eV at −1.", "The following capture's numbers are only for information, and aren't settled, since one of its two states isn't counted as stable. At a charge of −1 the defect can capture a hole from the valence-band top, which frees 1.34 eV. The atoms then move, by 11.2 amu^½ Å in mass-weighted distance, and give 1.03 eV to phonons, so the emission peaks at 0.32 eV. Any error in HSE06's gap passes into these energies. So this capture's relaxation may include a step from one well to another, which one pair of parabolas doesn't describe, and no phonon energy, Huang–Rhys factor, barrier or width is given. This capture is at the level (0/−1), 1.34 eV above the valence-band top and 0.41 eV below the conduction-band bottom. That isn't among the levels above, since the state at a charge of 0 misses being stable by 0.08 eV where it comes nearest. In that state, with one unpaired electron and 51% of the atoms' spin on three Al, one S and one Sb, it has 4 Al at 2.48 to 2.54 Å, where Sb had 4 Al at 2.67 Å."], "on DD-RSH-CAM": ["Our DFT code then relaxed the perfect cell and four of the defect's structures in DD-RSH-CAM, on the same lattice but without dispersion forces. The perfect cell's atoms hardly moved. The valence-band top is the perfect cell's highest level, moved by DD-RSH-CAM's step from its k-point to the true top, and the gap of 1.8 eV is DD-RSH-CAM's by our DFT code. DD-RSH-CAM's share of exact exchange falls from 100% at short range to 10% at long range, which is the inverse of the crystal's electronic permittivity, and is half way between at 0.4 Å.", "At each structure's end our DFT code searched for a lower electronic state, with the net spin free. The atoms were held in that search, so it can miss a state that is lower only once they have moved. For the states that count it found none more than 0.03 eV lower.", "Last, this hybrid relaxed the defect straight from each supplied structure. At −1 that gave the state that counts, whose gain on relaxing is from there.", "With r²SCAN+rVV10, VASP also relaxed the states that are stable or nearly so in a larger supercell, of 128 atoms whose images lie 17.4 Å apart, and corrected them likewise. That changed their energies by −0.07 eV at +1, +0.05 eV at 0 and +0.05 eV at −1. In that cell they and the perfect crystal were last relaxed with four k-points in place of one, which by itself changed their energies by up to 0.07 eV. One more state was run in that cell, but at a charge of −1 in a form that isn't r²SCAN+rVV10's stable one, a carrier that was held in the first cell didn't stay localised there by our test, which can be too strict, so its energy is less sure. DD-RSH-CAM wasn't run in that cell, and its energies at those charges are given the same changes. Any other charge takes the change of the nearest one that was repeated.", "As the Fermi level rises through the gap, the defect's charge goes from +1 to −1. (+1/−1) lies 1.43 eV above the valence-band top and 0.36 eV below the conduction-band bottom. It takes more than one electron at once, but there the charge 0 lies 0.04 eV higher, so near that a negative U isn't shown.", "Counting from the valence-band top, the study from r²SCAN+rVV10's energies, in HSE06's gap of 1.8 eV, has (+1/−1) at 1.44 eV. That puts (+1/−1) 0.31 eV below HSE06's conduction-band bottom.", "At a charge of +1, it has 4 Al at 2.52 to 2.57 Å, where Sb had 4 Al at 2.67 Å. At a charge of −1, it has 3 Al at 2.33 to 2.37 Å, where Sb had 4 Al at 2.67 Å (of which 1 Al is now 3.42 Å away), and lies 0.8 Å off the site, and one Al atom has moved 1.4 Å off its site.", "The defect's own relaxation in DD-RSH-CAM gained 0.00 eV at +1, 0.00 eV at 0 and 0.01 eV at −1.", "The following capture's numbers are only for information, and aren't settled, since one of its two states isn't counted as stable. At a charge of −1 the defect can capture a hole from the valence-band top, which frees 1.40 eV. The atoms then move, by 11.3 amu^½ Å in mass-weighted distance, and give 1.02 eV to phonons, so the emission peaks at 0.37 eV. Any error in DD-RSH-CAM's gap passes into these energies. So this capture's relaxation may include a step from one well to another, which one pair of parabolas doesn't describe, and no phonon energy, Huang–Rhys factor, barrier or width is given. This capture is at the level (0/−1), 1.40 eV above the valence-band top and 0.39 eV below the conduction-band bottom. That isn't among the levels above, since the state at a charge of 0 misses being stable by 0.04 eV where it comes nearest. In that state, with one unpaired electron and 55% of the atoms' spin on three Al, one S and two Sb, it has 4 Al at 2.48 to 2.54 Å, where Sb had 4 Al at 2.67 Å."]}, "run_times": ["HSE06 single point, with a search for lower states, in our DFT code (54 atoms): 125 s on 8 vCPUs (AMD EPYC).", "HSE06 relaxation, with a search for lower states, in our DFT code (54 atoms): 87 s on 8 vCPUs (AMD EPYC).", "HSE06 band edges of the host in our DFT code (2 atoms): 5 s on 16 vCPUs (AMD EPYC).", "HSE06 relaxation, with a search for lower states, in our DFT code, 3 runs (54 atoms): 11 to 20 s each on one H200.", "DD-RSH-CAM single point, with a search for lower states, in our DFT code (54 atoms): 146 s on 8 vCPUs (AMD EPYC).", "DD-RSH-CAM relaxation, with a search for lower states, in our DFT code (54 atoms): 109 s on 8 vCPUs (AMD EPYC).", "DD-RSH-CAM band edges of the host in our DFT code (2 atoms): 6 s on 16 vCPUs (AMD EPYC).", "DD-RSH-CAM relaxation, with a search for lower states, in our DFT code, 3 runs (54 atoms): 15 to 22 s each on one H200.", "HSE06 relaxation, with a search for lower states, in our DFT code (54 atoms): 19 s on one H100.", "HSE06 single point, with a search for lower states, in our DFT code (54 atoms): 12 s on one H100.", "DD-RSH-CAM relaxation, with a search for lower states, in our DFT code (54 atoms): 21 s on one H100.", "DD-RSH-CAM single point, with a search for lower states, in our DFT code (54 atoms): 16 s on one H100.", "HSE06 single point of a reference in our DFT code, 2 runs (2 to 32 atoms): 18 to 44 s each on 8 vCPUs (AMD EPYC).", "r²SCAN+rVV10 single point, with a search for lower states, in our DFT code, 3 runs (54 atoms): 64 to 78 s each on 8 vCPUs (AMD EPYC 9755, Intel Xeon).", "r²SCAN+rVV10 single point of a reference in our DFT code, 2 runs (2 to 32 atoms): 5 to 6 s each on 8 vCPUs (AMD EPYC, Intel Xeon).", "G₀W₀ of the host in our DFT code (2 atoms): 10 s on 16 vCPUs (Intel Xeon).", "G₀W₀ of a doped supercell in our DFT code, 2 runs (54 atoms): 108 to 144 s each on 16 vCPUs (AMD EPYC 9755, Intel Xeon)."]}